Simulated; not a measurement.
{"formula": "Ba2Pd3Ga2", "space_group": "C2/m", "property": "electric field gradients and quadrupole couplings", "method": {"name": "r²SCAN", "program": "our DFT code", "known_error": "In our tests on 74 crystals, 83 quadrupole couplings of various elements lay typically 10% from the measured ones, and within 25% four times in five, though small ones can be far off."}, "notes": ["The gradients are for atoms at rest. Vzz is the tensor's principal value of largest size. A coupling is the size of eQVzz/h, for the isotope's tabulated quadrupole moment Q (Stone, IAEA, INDC(NDS)-0833, 2021). A site's number counts its element's sites in the structure's order."], "caution": "Some of these results are doubtful; see the notes after them.", "values": {"sites": {"Ba": {"Vzz_1e21_V_per_m2": -17.4, "asymmetry": 0.41, "isotope": "137Ba", "quadrupole_coupling_size_MHz": 99.5, "highest_NQR_line_MHz": 51.1}, "Pd1": {"Vzz_1e21_V_per_m2": -9.66, "asymmetry": 0.6, "isotope": "105Pd", "quadrupole_coupling_size_MHz": 154, "highest_NQR_line_MHz": 43.6}, "Pd2": {"Vzz_1e21_V_per_m2": 10.4, "asymmetry": 0.96, "isotope": "105Pd", "quadrupole_coupling_size_MHz": 166, "highest_NQR_line_MHz": 44.1}, "Ga": {"Vzz_1e21_V_per_m2": 6.73, "asymmetry": 0.27, "Vzz_axis": "at 76° to its shortest bond (to Pd)", "isotope": "69Ga", "quadrupole_coupling_size_MHz": 27.8, "highest_NQR_line_MHz": 14.1}}}, "structure": {"cell": {"a": 12.254, "b": 4.111, "c": 7.471, "beta": 116.93}, "sites": [["Ba", "4i", 0.3654, 0, 0.2543], ["Pd", "2a", 0, 0, 0], ["Pd", "4i", 0.1602, 0, 0.4271], ["Ga", "4i", 0.3722, 0, 0.7838]], "relaxed_in": "r²SCAN", "starting_structure": "a calculated one from the Alexandria database"}, "ground_state": {"method": "r²SCAN", "program": "our DFT code", "energy_above_hull_meV_per_atom": 97, "magnetic_order": "none"}, "notes_on_the_results": {"notes": ["By Löwdin's projections, Ga's p orbital along the axis of Vzz holds 0.68 electrons, and the two across it 0.76 each on average. These counts move charge from anions to cations, so they compare only between sites with like neighbours, and to about 0.03 electron. In our tests an imbalance of under 0.2 electron followed the gradient poorly.", "The gradient at Pd1 and Pd2 is what is left of large parts that cancel. In our repeats of gradients over 0.3 × 10²¹ V/m² that passed our other checks, our DFT code's and VASP's sizes differed by over a quarter at 3 of 36 sites of Pd and 12 of 55 of Pt.", "At Ba, Pd1 and Pd2, a coarser mesh of k-points may change the gradient by up to a quarter, or by 0.04 × 10²¹ V/m² where it is small.", "Where the asymmetry is near 1, Vzz's sign and axis say little."]}, "run_times": {"this_property": ["Our DFT code, r²SCAN single point with electric field gradients, 2 runs (7 atoms): 18 s (1,323 k-points) and 45 s (2,520 k-points) on 16 vCPUs.", "Our DFT code, r²SCAN single point (7 atoms, 576 k-points): 14 s on 16 vCPUs (AMD EPYC).", "Together these used 21 vCPU-minutes."]}}